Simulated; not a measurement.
{"formula": "Ca2CuAu3Sn4", "space_group": "P-4m2", "property": "electric field gradients and quadrupole couplings", "method": {"name": "r²SCAN", "program": "dft", "known_error": "These runs use's own PAW data, which differ from the ground state's."}, "notes": ["The gradients are for atoms at rest. Vzz is the tensor's principal value of largest size. A coupling is the size of eQVzz/h, for the isotope's tabulated quadrupole moment Q (Stone, IAEA, INDC(NDS)-0833, 2021). A site's number counts its element's sites in the structure's order.", "Spin–orbit coupling is left out, which can move the gradients at and beside Au and Sn. In our tests it moved some heavy elements' by next to nothing, and Bi's in Bi₂Se₃ by over half."], "caution": "Some of these results are doubtful; see the notes after them.", "structure": {"cell": {"a": 4.502, "c": 11.582}, "sites": [["Ca", "2g", 0, 0.5, 0.2307], ["Cu", "1a", 0, 0, 0], ["Au", "1b", 0.5, 0.5, 0], ["Au", "2g", 0, 0.5, 0.6462], ["Sn", "1c", 0.5, 0.5, 0.5], ["Sn", "1d", 0, 0, 0.5], ["Sn", "2g", 0, 0.5, 0.8739]], "relaxed_in": "r²SCAN", "starting_structure": "a calculated one from the Alexandria database"}, "values": {"sites": {"Ca": {"Vzz_1e21_V_per_m2": 0.97, "asymmetry": 0.1, "isotope": "43Ca", "quadrupole_coupling_size_MHz": 0.956, "highest_NQR_line_MHz": 0.205}, "Cu": {"Vzz_1e21_V_per_m2": -0.8, "asymmetry": 0.0, "isotope": "63Cu", "quadrupole_coupling_size_MHz": 4.26, "highest_NQR_line_MHz": 2.13}, "Au1": {"Vzz_1e21_V_per_m2": -4.61, "asymmetry": 0.0, "Vzz_axis": "along c", "isotope": "197Au", "quadrupole_coupling_size_MHz": 60.9, "highest_NQR_line_MHz": 30.5}, "Au2": {"Vzz_1e21_V_per_m2": -10.7, "asymmetry": 0.06, "Vzz_axis": "along c (towards a neighbouring Sn)", "isotope": "197Au", "quadrupole_coupling_size_MHz": 141, "highest_NQR_line_MHz": 70.5}, "Sn1": {"Vzz_1e21_V_per_m2": -8.83, "asymmetry": 0.0}, "Sn2": {"Vzz_1e21_V_per_m2": -9.22, "asymmetry": 0.0}, "Sn3": {"Vzz_1e21_V_per_m2": -1.5, "asymmetry": 0.45}}}, "ground_state": {"method": "r²SCAN", "program": "dft", "energy_above_hull_meV_per_atom": 65, "magnetic_order": "none"}, "notes_on_the_results": {"notes": ["At Au1, a coarser mesh of k-points changes the gradient by 9%.", "By Löwdin's projections in the DFT code, Au1's d orbitals hold 9.64 electrons, and dxy + dx²−y² − (dxz + dyz)/2 − dz² is +0.02, with z along the axis of Vzz; Au2's d orbitals hold 9.64 electrons, and dxy + dx²−y² − (dxz + dyz)/2 − dz² is +0.02, with z along the axis of Vzz. These counts move charge from anions to cations, so they compare only between sites with like neighbours, and to about 0.03 electron. A positive imbalance makes Vzz more positive, but uneven p orbitals, which aren't counted, often outweigh it.", "The gradient at Au1 and Au2 is less sure than the known error says. Those of linear gold(I) were 11 to 38% too small, and those of square-planar gold(III) up to 1.9 mm/s off, most of all where the measured one is near zero.", "At Ca, Cu, Sn1, Sn2 and Sn3, a coarser mesh of k-points may change the gradient by up to a quarter, or by 0.04 × 10²¹ V/m² where it is small."]}, "run_times": {"this_property": ["r²SCAN single point with electric field gradients (10 atoms, 1,620 k-points): 2.8 min on 4 vCPUs (Intel Xeon).", "r²SCAN single point with electric field gradients on a coarser k-mesh as a check (10 atoms, 784 k-points): 55 s on 4 vCPUs (Intel Xeon).", "r²SCAN single point (10 atoms, 384 k-points): 47 s on 4 vCPUs (AMD EPYC).", "Together these used 18 vCPU-minutes."]}}